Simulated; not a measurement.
{"series": "Guests making the same hops into vacancies of amorphous Hf₄₁Si₁₁N₄₈, in which only the guest changes", "guest": "Re", "host": "amorphous Hf₄₁Si₁₁N₄₈", "what": "One Re atom on a site of Hf, hopping into a vacancy of that site's element beside it. A real glass needn't diffuse by vacancies, which can close up, above all when it's warm.", "method": "Plane-wave PAW DFT in our DFT code, in neutral cells at the host's own lattice, with a Gaussian smearing of 0.1 eV and no vibrational terms. r²SCAN relaxed the atoms to about 0.025 eV/Å, and ran climbing-image elastic bands to 0.06, at the one k-point (¼, ¼, ¼) and without the program's default test that a top has only one unstable direction. Its energies are single points with a search for lower electronic states, on a shifted 2×2×2 mesh, with a smooth cutoff centred on 510 eV, and are extrapolated to no smearing. PBEsol and RPBE have the same structures, scaled to the host's volume in that functional, with no relaxation or search of their own, so a very low barrier can come out negative. They start from r²SCAN's state, or for a foreign guest from V to Ni afresh, with a moment on it.", "search": "The learned potential PET-MAD-S 1.6 tried 24 random vacancies, each with up to three of its nearest like atoms. 21 stayed open at both ends of a hop with a barrier, and each took its easiest such hop. r²SCAN ran 12 of them for the host's own atom, and these are among those that it confirmed. So they aren't a fair sample of all its sites, and probably favour that atom over a guest. A guest starts from that atom's band. The potential also relaxed three bowed paths for it, and r²SCAN ran the lowest that went another way, if that was about as low. Other neighbours' hops, and the vacancy's way back round the guest, weren't tried.", "definitions": "The substitution energy is that of exchanging a host atom for the guest, with both elements as reservoirs. It and the binding count from any lower state to which the host relaxed once its atom was put back (host_settled_by_eV). A vacancy's formation energy is against its own element too. The binding is positive where the guest makes the vacancy cheaper to form. The barrier is the path's top over its start. The activation over the host's own atom is the guest's barrier, less that atom's on the same hop and less the binding. An element's reference is its crystal, relaxed in each functional: hexagonal close-packed Re; hexagonal close-packed Hf. A rate is (kT/h) exp(−barrier/kT), with that prefactor assumed, for a guest that is already at the start. It ignores the hop back, and so is no rate of diffusion. Neighbours lie within 0.45 Å of the sum of the two covalent radii. Charges and volumes are Bader's, and are null where the program warned of unstable basins at or beside the guest, and for Be, whose charges proved erratic. Moments are Hirshfeld's, and in a host that is otherwise no magnet a small one on the cell alone may be an artefact. atoms_near lists those within 3.6 Å of the guest, by their x, y and z from it in Å. band is at the one k-point, and gives each image's distance of the guest from its start in Å, and its energy in eV. Of the other bands, an unfinished one was usually stopped as too high, so its top is no saddle, and one to no well ends under 0.05 eV below its top. band's_warnings are the program's own codes. estimated_change_at_a_relaxed_volume_eV comes from the pressures and the bulk modulus, and isn't included in any value.", "lab_check": "This sort of host hasn't been checked. In metallic glasses, changes between guests in the main method's mean activation over the host's own atom missed those in measured activation energies of diffusion by 105% of their size.", "known_errors": "Sites differ, and one guest's barriers in one host scatter by a median 60% of their mean. A missed path leaves a barrier too high. Twice as many bowed paths from another seed moved 48 barriers by a mean of 0.000 eV (0.0% of their mean size). Going from the one k-point to the mesh moved 1309 barriers of voids and vacancies by a mean of 0.05 eV (5% of their mean size), and a 3×3×3 mesh then moved 16 voids' barriers by a mean of 0.02 eV (1% of their mean size). VASP's r²SCAN, on the same structures, differed from 23 barriers by a mean of 0.005 eV (0.5% of their mean size). The test of a top's order left 13 voids' barriers unchanged, 12 of them in metallic glasses. Three more, in trial cells of nitrides, gave no comparison, as the repeat found a lower start. No larger cell was tried.", "the_host": {"cells": "3 periodic cells with no surface, chosen from four or five for a low energy and no strong Bragg peak, though so small a cell can be partly ordered or demixed. Learned potentials quenched them from the melt (NEP89, under 1 GPa, at about 600 K/ps; PET-MAD-S 1.6 at about 300 K/ps), with springs to keep hot anions from pairing. The learned PET-MAD-S 1.6 annealed each briefly and kept whichever of 430 or more local disturbances, swaps of unlike atoms among them, lowered it, and r²SCAN relaxed it to about zero stress. Such a glass can still settle further, and a deposited film can be more porous, less pure or crystalline.", "atoms_in_a_cell": {"Hf": 46, "N": 54, "Si": 12}, "in_r²SCAN_without_spin": {"density_g_cm3": 9.89, "one_cell's_rough_bulk_modulus_GPa": 170, "states_at_the_Fermi_level_per_eV_and_atom": 0.15, "mean_Bader_charges_e": {"Hf": 2.19, "N": -1.85, "Si": -0.09}}}, "over_the_hops": {"on_Hf_sites": {"substitution_energy_eV": {"count": 4, "mean": {"r²SCAN": 4.03, "PBEsol": 3.85, "RPBE": 3.76}, "r²SCAN's_range": [4.7], "r²SCAN's_standard_error": 0.3, "methods'_agreement_beyond_0.05_eV": {"on_each_member's_sign": {"agree": 4, "disagree": 0}, "on_each_pair's_order": {"agree": 6, "disagree": 0}}}, "binding_to_the_vacancy_eV": {"count": 3, "mean": {"PBEsol": -0.49, "RPBE": -0.51}, "r²SCAN's_range": [-0.85], "r²SCAN's_standard_error": 0.21, "methods'_agreement_beyond_0.05_eV": {"on_each_member's_sign": {"agree": 3, "disagree": 0}, "on_each_pair's_order": {"agree": 2, "disagree": 1}}}, "barrier_eV": {"count": 4, "mean": {"r²SCAN": 1.61, "PBEsol": 1.65, "RPBE": 1.49}, "r²SCAN's_range": [0.45, 2.95], "r²SCAN's_standard_error": 0.51, "methods'_agreement_beyond_0.05_eV": {"on_each_member's_sign": {"agree": 4, "disagree": 0}, "on_each_pair's_order": {"agree": 5, "disagree": 0, "too_close_to_tell": 1}}}, "activation_over_the_host's_own_atom_eV": {"count": 3, "mean": {"PBEsol": 0.26, "RPBE": 0.26}, "r²SCAN's_range": [-0.53, 1.03], "r²SCAN's_standard_error": 0.45, "methods'_agreement_beyond_0.05_eV": {"on_each_member's_sign": {"agree": 3, "disagree": 0}, "on_each_pair's_order": {"agree": 3, "disagree": 0}}}}}, "hops": [{"hop": 1, "cell": 1, "between_sites_of": "Hf", "doubts": ["Some of these results are doubtful; see the notes after them."], "barrier_eV": {"r²SCAN": 1.48, "PBEsol": 1.47, "RPBE": 1.46}, "end_over_start_eV": {"r²SCAN": 0.21, "PBEsol": -0.02, "RPBE": 0.31}, "substitution_energy_eV": {"r²SCAN": 4.18, "PBEsol": 3.97, "RPBE": 3.91}, "binding_to_the_vacancy_eV": {"r²SCAN": -0.74, "PBEsol": -0.65, "RPBE": -0.67}, "activation_over_the_host's_own_atom_eV": {"r²SCAN": 1.03, "PBEsol": 0.93, "RPBE": 0.98}, "barrier_of_the_host's_own_atom_eV": {"r²SCAN": 1.19, "PBEsol": 1.19, "RPBE": 1.15}, "vacancy's_formation_energy_with_no_guest_eV": {"r²SCAN": 2.81, "PBEsol": 3.36, "RPBE": 2.31}, "log10_of_the_hop's_rate_per_s": {"100 °C": {"r²SCAN": -7.1, "PBEsol": -6.9, "RPBE": -6.8, "spread": 0.3}, "400 °C": {"r²SCAN": 2.0, "PBEsol": 2.2, "RPBE": 2.2, "spread": 0.2}}, "in_r²SCAN": {"with_no_vacancy": {"distance_from_the_site_Å": 0.2, "neighbours": {"Hf": {"count": 8, "shortest_Å": 2.9, "mean_Å": 3.28}, "N": {"count": 5, "shortest_Å": 2.15, "mean_Å": 2.29}, "Si": {"count": 2, "shortest_Å": 2.44, "mean_Å": 2.64}}, "charge_e": 0.82, "volume_Å³": 15.5, "moment_μB": 0.0}, "at_the_start": {"neighbours": {"Hf": {"count": 7, "shortest_Å": 3.11, "mean_Å": 3.38}, "N": {"count": 5, "shortest_Å": 2.2, "mean_Å": 2.3}, "Si": {"count": 3, "shortest_Å": 2.36, "mean_Å": 2.67}}, "charge_e": 0.7, "volume_Å³": 16.6, "moment_μB": 0.2, "cell's_moment_μB": 0.9, "atoms_near": "N 1.05 -0.84 1.74; N -0.88 1.40 1.48; Si -1.99 -1.21 -0.36; N -0.18 0.77 -2.22; N 1.49 -1.50 -1.05; N 1.09 2.10 -0.26; Si -0.32 2.27 -1.36; Si 0.93 -2.84 -0.09; Hf 0.11 0.49 3.07; Hf -0.93 -2.52 1.78; Hf -2.59 0.10 2.00; Hf -2.54 2.30 0.18; Hf 3.02 0.35 1.70; Hf 0.51 3.12 1.47"}, "at_the_top": {"neighbours": {"Hf": {"count": 6, "shortest_Å": 3.09, "mean_Å": 3.31}, "N": {"count": 4, "shortest_Å": 1.9, "mean_Å": 2.05}, "Si": {"count": 1, "shortest_Å": 2.84, "mean_Å": 2.84}}, "charge_e": 1.28, "volume_Å³": 17.2, "moment_μB": 1.6, "cell's_moment_μB": 2.3, "moment's_size_in_each_method_μB": {"r²SCAN": 1.6, "PBEsol": 0.0, "RPBE": 0.1}}, "moving_most_across_the_top": "the guest", "at_the_end": {"neighbours": {"Hf": {"count": 6, "shortest_Å": 2.94, "mean_Å": 3.21}, "N": {"count": 6, "shortest_Å": 2.11, "mean_Å": 2.17}, "Si": {"count": 1, "shortest_Å": 2.94, "mean_Å": 2.94}}, "charge_e": 1.51, "volume_Å³": 14.1, "moment_μB": 0.9, "cell's_moment_μB": 1.0, "moment's_size_in_each_method_μB": {"r²SCAN": 0.9, "PBEsol": 0.5, "RPBE": 0.7}}, "jump_Å": 2.9, "neighbours_left_behind": 11, "other_atoms_that_moved_over_1_Å": [], "band": [[0.0, 0.0], [0.2, 0.05], [1.1], [1.2, 0.57], [1.0, 1.04], [1.4, 1.47], [1.7, 1.57], [2.6, 0.65], [2.9, 0.35], [2.9, 0.44]], "band's_warnings": ["neb_end_point"], "other_bands'_tops_eV": ["1.94"], "moved_with_spin": false, "rise_in_the_cell's_pressure_from_start_to_top_GPa": 0.89, "estimated_change_at_a_relaxed_volume_eV": {"barrier": 0.03}}, "notes_on_the_results": {"doubts": ["The guest's searched moment is over 1 μB from its moment under the settings in which the atoms were moved."]}}, {"hop": 2, "cell": 1, "between_sites_of": "Hf", "doubts": ["Some of these results are doubtful; see the notes after them."], "barrier_eV": {"r²SCAN": 1.57, "PBEsol": 1.6, "RPBE": 1.47}, "end_over_start_eV": {"r²SCAN": -0.44, "PBEsol": -0.53, "RPBE": -0.43}, "substitution_energy_eV": {"PBEsol": 3.23, "RPBE": 3.05}, "binding_to_the_vacancy_eV": {"PBEsol": -0.25, "RPBE": -0.18}, "activation_over_the_host's_own_atom_eV": {"PBEsol": 0.5, "RPBE": 0.28}, "barrier_of_the_host's_own_atom_eV": {"r²SCAN": 1.35, "PBEsol": 1.35, "RPBE": 1.36}, "vacancy's_formation_energy_with_no_guest_eV": {"r²SCAN": 2.23, "PBEsol": 2.63, "RPBE": 1.91}, "log10_of_the_hop's_rate_per_s": {"100 °C": {"r²SCAN": -8.3, "PBEsol": -8.7, "RPBE": -6.9, "spread": 1.8}, "400 °C": {"r²SCAN": 1.4, "PBEsol": 1.2, "RPBE": 2.2, "spread": 1.0}}, "in_r²SCAN": {"with_no_vacancy": {"distance_from_the_site_Å": 0.2, "neighbours": {"Hf": {"count": 9, "shortest_Å": 3.02, "mean_Å": 3.17}, "N": {"count": 4, "shortest_Å": 2.13, "mean_Å": 2.26}, "Si": {"count": 2, "shortest_Å": 2.54, "mean_Å": 2.59}}, "charge_e": 0.3, "volume_Å³": 18.6, "moment_μB": 0.0}, "at_the_start": {"neighbours": {"Hf": {"count": 8, "shortest_Å": 2.96, "mean_Å": 3.15}, "N": {"count": 4, "shortest_Å": 2.11, "mean_Å": 2.31}, "Si": {"count": 2, "shortest_Å": 2.56, "mean_Å": 2.58}}, "volume_Å³": 19.1, "moment_μB": 0.0}, "at_the_top": {"neighbours": {"Hf": {"count": 3, "shortest_Å": 2.88, "mean_Å": 2.96}, "N": {"count": 2, "shortest_Å": 1.97, "mean_Å": 2.06}, "Si": {"count": 2, "shortest_Å": 2.42, "mean_Å": 2.47}}, "charge_e": 0.33, "volume_Å³": 19.8, "moment_μB": 0.0, "atoms_near": "N 1.96 0.17 -0.08; N -0.51 -0.90 1.88; Si -1.19 2.08 0.33; Si 0.23 -0.74 -2.40; Hf 1.70 2.32 -0.03; N -2.73 -0.61 -0.83; Hf -2.53 -0.67 1.34; Hf 2.06 -2.03 -1.04; N 1.58 -2.72 0.94; Si 1.10 1.71 2.83; N 0.84 2.65 -2.19"}, "moving_most_across_the_top": "the guest", "at_the_end": {"neighbours": {"Hf": {"count": 6, "shortest_Å": 2.92, "mean_Å": 3.12}, "N": {"count": 4, "shortest_Å": 2.02, "mean_Å": 2.17}, "Si": {"count": 1, "shortest_Å": 2.4, "mean_Å": 2.4}}, "charge_e": 0.63, "volume_Å³": 19.5, "moment_μB": 0.4, "cell's_moment_μB": 0.7, "moment's_size_in_each_method_μB": {"r²SCAN": 0.4, "PBEsol": 0.0, "RPBE": 0.2}}, "jump_Å": 3.39, "neighbours_left_behind": 11, "other_atoms_that_moved_over_1_Å": [], "band": [[0.0, 0.0], [0.4, 0.22], [0.5, 0.21], [1.0, 1.03], [1.6, 1.6], [2.4, 0.36], [2.8, -0.58], [2.8, -0.86], [2.9, -0.57], [3.2, -0.38], [3.4, -0.33]], "band's_warnings": ["neb_end_point"], "moved_with_spin": false, "rise_in_the_cell's_pressure_from_start_to_top_GPa": 0.27, "estimated_change_at_a_relaxed_volume_eV": {"barrier": 0.01}}, "notes_on_the_results": {"doubts": ["Between its ends the band dips 0.5 eV below both, so the barrier isn't that of leaving the lowest state on the way."]}}, {"hop": 3, "cell": 2, "between_sites_of": "Hf", "no_binding": "Beside the vacancy the guest led to an arrangement that is lower for the host's own atom too, and that gain would count as binding.", "doubts": ["Some of these results are doubtful; see the notes after them."], "barrier_eV": {"r²SCAN": 2.95, "PBEsol": 2.94, "RPBE": 2.65}, "end_over_start_eV": {"r²SCAN": 1.75, "PBEsol": 1.49, "RPBE": 1.66}, "substitution_energy_eV": {"r²SCAN": 3.98, "PBEsol": 3.71, "RPBE": 3.71}, "barrier_of_the_host's_own_atom_eV": {"r²SCAN": 2.84, "PBEsol": 2.73, "RPBE": 2.54}, "log10_of_the_hop's_rate_per_s": {"100 °C": {"r²SCAN": -26.9, "PBEsol": -26.8, "RPBE": -22.9, "spread": 4.0}, "400 °C": {"r²SCAN": -8.9, "PBEsol": -8.8, "RPBE": -6.7, "spread": 2.2}}, "in_r²SCAN": {"with_no_vacancy": {"distance_from_the_site_Å": 0.3, "neighbours": {"Hf": {"count": 7, "shortest_Å": 3.03, "mean_Å": 3.32}, "N": {"count": 4, "shortest_Å": 2.09, "mean_Å": 2.22}, "Si": {"count": 2, "shortest_Å": 2.46, "mean_Å": 2.63}}, "charge_e": 0.62, "volume_Å³": 18.6, "moment_μB": 0.4, "cell's_moment_μB": 0.8, "moment's_size_in_each_method_μB": {"r²SCAN": 0.4, "PBEsol": 0.0, "RPBE": 0.0}}, "at_the_start": {"neighbours": {"Hf": {"count": 6, "shortest_Å": 2.94, "mean_Å": 3.29}, "N": {"count": 4, "shortest_Å": 1.84, "mean_Å": 2.1}, "Si": {"count": 1, "shortest_Å": 2.36, "mean_Å": 2.36}}, "charge_e": 0.87, "volume_Å³": 18.4, "moment_μB": 0.0, "cell's_moment_μB": 0.9, "atoms_near": "N 0.35 -1.67 0.69; N -1.91 0.01 0.09; N 1.92 -0.42 -1.13; Si 0.51 1.54 1.72; N -0.18 1.79 -1.55; Hf 0.90 0.48 -2.76; Hf -2.21 1.08 1.78; Hf 2.66 -1.80 0.44; Hf 1.05 3.12 -0.53; Hf -0.30 -3.48 -0.37; Si -0.35 0.08 3.56"}, "at_the_top": {"neighbours": {"Hf": {"count": 5, "shortest_Å": 2.91, "mean_Å": 3.29}, "N": {"count": 2, "shortest_Å": 1.81, "mean_Å": 1.9}, "Si": {"count": 1, "shortest_Å": 2.27, "mean_Å": 2.27}}, "charge_e": 0.1, "volume_Å³": 25.4, "moment_μB": 0.0, "atoms_near": "N -1.37 -0.93 0.74; N 0.67 0.66 -1.76; Si 1.72 -0.48 1.40; Hf 2.24 1.76 -0.61; N 0.90 3.09 0.07; Hf -1.55 -0.60 2.78; Hf 1.89 -0.98 -2.52; Hf -0.86 1.59 -2.86; N -2.60 1.31 -1.82; N -2.29 2.50 0.94"}, "moving_most_across_the_top": "the guest", "at_the_end": {"neighbours": {"Hf": {"count": 6, "shortest_Å": 2.82, "mean_Å": 3.16}, "N": {"count": 5, "shortest_Å": 1.92, "mean_Å": 2.26}, "Si": {"count": 1, "shortest_Å": 2.77, "mean_Å": 2.77}}, "charge_e": 1.04, "volume_Å³": 16.0, "moment_μB": 0.3, "cell's_moment_μB": 0.3, "moment's_size_in_each_method_μB": {"r²SCAN": 0.3, "PBEsol": 0.0, "RPBE": 0.0}}, "jump_Å": 3.14, "neighbours_left_behind": 6, "other_atoms_that_moved_over_1_Å": ["N 1.2", "Hf 1.2", "Hf 1.1", "N 1.0", "N 1.0"], "band": [[0.0, 0.0], [0.1, 0.13], [0.1, 0.51], [0.2, 0.78], [0.9, 2.19], [1.7, 2.89], [1.9, 2.9], [2.5, 2.3], [2.9, 1.79], [3.1, 1.62], [3.1, 1.73]], "band's_warnings": ["neb_end_point"], "other_bands'_tops_eV": ["3.55"], "moved_with_spin": false, "rise_in_the_cell's_pressure_from_start_to_top_GPa": 0.72, "estimated_change_at_a_relaxed_volume_eV": {"barrier": -0.02}}, "notes_on_the_results": {"doubts": ["At the start, a host atom lies over 1 Å from its place in the hop of the host's own atom.", "At the end, a host atom lies over 1 Å from its place in the hop of the host's own atom."]}}, {"hop": 4, "cell": 3, "between_sites_of": "Hf", "doubts": ["Some of these results are doubtful; see the notes after them."], "barrier_eV": {"r²SCAN": 0.45, "RPBE": 0.38}, "end_over_start_eV": {"r²SCAN": 0.4, "PBEsol": 0.54, "RPBE": 0.32}, "substitution_energy_eV": {"r²SCAN": 4.7, "PBEsol": 4.48, "RPBE": 4.36}, "binding_to_the_vacancy_eV": {"r²SCAN": -0.85, "PBEsol": -0.57, "RPBE": -0.68}, "activation_over_the_host's_own_atom_eV": {"r²SCAN": -0.53, "PBEsol": -0.66, "RPBE": -0.49}, "barrier_of_the_host's_own_atom_eV": {"r²SCAN": 1.84, "PBEsol": 1.82, "RPBE": 1.55}, "vacancy's_formation_energy_with_no_guest_eV": {"r²SCAN": 2.15, "PBEsol": 2.54, "RPBE": 1.77}, "log10_of_the_hop's_rate_per_s": {"100 °C": {"r²SCAN": 6.8, "PBEsol": 4.9, "RPBE": 7.8, "spread": 2.9}, "400 °C": {"r²SCAN": 9.8, "PBEsol": 8.7, "RPBE": 10.3, "spread": 1.6}}, "in_r²SCAN": {"with_no_vacancy": {"distance_from_the_site_Å": 0.1, "neighbours": {"Hf": {"count": 10, "shortest_Å": 2.99, "mean_Å": 3.19}, "N": {"count": 6, "shortest_Å": 2.07, "mean_Å": 2.25}}, "charge_e": 0.94, "volume_Å³": 16.3, "moment_μB": 0.0, "cell's_moment_μB": 0.4}, "at_the_start": {"neighbours": {"Hf": {"count": 6, "shortest_Å": 2.81, "mean_Å": 3.13}, "N": {"count": 6, "shortest_Å": 2.02, "mean_Å": 2.17}}, "charge_e": 1.59, "volume_Å³": 13.6, "moment_μB": 0.9, "cell's_moment_μB": 1.0, "moment's_size_in_each_method_μB": {"r²SCAN": 0.9, "PBEsol": 0.0, "RPBE": 0.5}, "atoms_near": "N 1.81 -0.14 0.88; N 0.24 0.84 -1.87; N -0.07 1.58 1.37; N 0.57 -1.85 -0.99; N -0.60 -1.43 1.57; N -2.34 0.38 -0.71; Hf 0.61 -0.03 2.74; Hf -2.02 1.99 0.71; Hf 1.84 -0.65 -2.25; Hf 2.02 -2.24 0.51; Hf -1.86 0.77 -2.78; N -1.99 -2.77 -0.78; Hf -2.61 -1.21 2.10"}, "at_the_top": {"neighbours": {"Hf": {"count": 6, "shortest_Å": 2.91, "mean_Å": 3.22}, "N": {"count": 4, "shortest_Å": 1.9, "mean_Å": 2.11}, "Si": {"count": 1, "shortest_Å": 2.44, "mean_Å": 2.44}}, "charge_e": 1.14, "volume_Å³": 16.5, "moment_μB": 0.7, "cell's_moment_μB": 1.1, "moment's_size_in_each_method_μB": {"r²SCAN": 0.7, "PBEsol": 0.0, "RPBE": 0.2}, "atoms_near": "N -1.21 0.14 1.46; N 0.63 -1.77 0.76; N -0.95 -0.72 -1.74; N 2.34 0.37 0.52; Si 0.15 2.30 -0.81; Hf 0.22 0.73 -2.80; Hf -0.69 -1.69 2.53; Hf 0.46 -2.29 -2.13; Hf -3.16 0.42 0.73; Hf 2.44 -1.20 1.85; N 1.85 -0.56 -2.75; Hf 3.31 0.02 -1.34"}, "moving_most_across_the_top": "the guest", "at_the_end": {"neighbours": {"Hf": {"count": 6, "shortest_Å": 2.92, "mean_Å": 3.21}, "N": {"count": 4, "shortest_Å": 1.92, "mean_Å": 2.03}, "Si": {"count": 1, "shortest_Å": 2.37, "mean_Å": 2.37}}, "charge_e": 1.27, "volume_Å³": 15.1, "moment_μB": 0.5, "cell's_moment_μB": 0.9, "moment's_size_in_each_method_μB": {"r²SCAN": 0.5, "PBEsol": 0.0, "RPBE": 0.2}}, "jump_Å": 2.22, "neighbours_left_behind": 6, "other_atoms_that_moved_over_1_Å": ["N 1.0"], "band": [[0.0, 0.0], [0.1, 0.28], [0.2, 0.23], [0.8, 0.24], [1.4, -0.05], [1.6], [2.1, 0.42], [2.2, 0.34]], "band's_warnings": ["neb_end_point"], "moved_with_spin": false, "rise_in_the_cell's_pressure_from_start_to_top_GPa": 0.03, "estimated_change_at_a_relaxed_volume_eV": {"barrier": 0.0}}, "notes_on_the_results": {"doubts": ["Between its ends the band dips 0.4 eV below both, so the barrier isn't that of leaving the lowest state on the way.", "The end lies under 0.05 eV below the top, on the band or in the single points, so the guest may fall straight back."]}}], "run_times": ["r²SCAN relaxations and elastic bands in our DFT code, for a hop into a vacancy, 3 runs (111 atoms): 30 to 61 s each on one H200.", "searches for lower electronic states, and single points in r²SCAN, PBEsol and RPBE, in our DFT code, 4 runs (111 atoms): 88 to 155 s each on one H200.", "a search for paths on the learned potential PET-MAD-S 1.6, 4 runs (111 atoms): 733 to 1,217 s each on 4 vCPUs (AMD EPYC).", "r²SCAN relaxations and elastic bands in our DFT code, for a hop into a vacancy, 5 runs (111 atoms): 57 to 197 s each on one H100.", "searches for lower electronic states, and single points in r²SCAN, PBEsol and RPBE, in our DFT code, 11 runs (111 to 112 atoms): 38 to 210 s each on one H100.", "r²SCAN relaxations in our DFT code, of a guest on the host's site, 4 runs (112 atoms): 214 to 404 s each on 8 vCPUs (AMD EPYC 9755).", "r²SCAN relaxation of an element's crystal in our DFT code, 2 runs (2 atoms): 13 to 15 s each on 8 vCPUs (AMD EPYC).", "PBEsol relaxation of an element's crystal in our DFT code, 2 runs (2 atoms): 9 to 10 s each on 8 vCPUs (AMD EPYC).", "RPBE relaxation of an element's crystal in our DFT code, 2 runs (2 atoms): 10 to 11 s each on 8 vCPUs (AMD EPYC)."]}